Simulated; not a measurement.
{"formula": "NdB3O6", "space_group": "C2/c", "property": "point defect", "of": {"defect": "B vacancy", "site": ["B", "4e", 0, 0.7791, 0.25]}, "method": {"name": "HSE06 supercell at one k-point, with the atoms held where r²SCAN left them after a search in PBEsol, and corrected for its size", "program": "VASP 6.6.1, with our DFT code for the band gap and the permittivities, and pydefect 0.10.1 for the correction", "known_error": "This sort of defect wasn't checked systematically, but donors' levels deeper than 0.1 eV were 0.3 eV from measured ones on average, and anion vacancies' 0.5 eV; it binds localised holes less deeply than our study in r²SCAN, by up to 2 eV in the widest gaps."}, "notes": ["Only the nearest neighbours are listed, so longer bonds may be left out.", "The remaining notes are on the crystal's structure and ground state.", "A real form can lie above another if it is made at high pressure or temperature. DFT can also misrank two forms, as r²SCAN puts rutile above anatase, and hcp Co above bcc.", "Nd is calculated as trivalent, with its 4f electrons held in the core, so their moment and levels are left out. Its PAW file is pslibrary's, regenerated with an added f projector that was set by agreement with VASP.", "The gap in r²SCAN is usually too narrow, but the 4f levels that are left out, above all Pr's and Tb's, can really lie inside a wide gap, and make the real one narrower still."], "caution": "Some of these results are doubtful; see the notes after them.", "values": {"host_band_gap_eV": 7.38, "stable_charges": [3, 2, 1, -1, -2, -3], "transition_levels": [{"charges": "+3/+2", "above_valence_band_eV": 0.14, "below_conduction_band_eV": 7.24}, {"charges": "+2/+1", "above_valence_band_eV": 0.38, "below_conduction_band_eV": 7.0}, {"charges": "+1/-1", "above_valence_band_eV": 1.84, "below_conduction_band_eV": 5.54}, {"charges": "-1/-2", "above_valence_band_eV": 2.29, "below_conduction_band_eV": 5.09}, {"charges": "-2/-3", "above_valence_band_eV": 2.5, "below_conduction_band_eV": 4.88}]}, "structure": {"cell": {"a": 9.8, "b": 8.102, "c": 6.37, "beta": 126.56}, "sites": [["Nd", "4e", 0, 0.1984, 0.25], ["B", "4e", 0, 0.7791, 0.25], ["B", "8f", 0.2254, 0.433, 0.0839], ["O", "8f", 0.1022, 0.3123, 0.9926], ["O", "8f", 0.1056, 0.1118, 0.712], ["O", "8f", 0.2006, 0.4121, 0.5009]], "relaxed_in": "r²SCAN", "starting_structure": "a measured one from the Crystallography Open Database"}, "ground_state": {"method": "r²SCAN", "program": "our DFT code", "energy_above_hull_meV_per_atom": 11, "magnetic_order_without_4f_moments": "none"}, "notes_on_the_results": {"notes": ["Charges from +3 to −3 were calculated, in a supercell of 80 atoms whose images lie 9.8 Å apart. There, at one mean-value k-point, away from Γ, VASP relaxed 52 defect structures with PBEsol, and then, with r²SCAN, the best at each charge that the defect held. A relaxation stops, often at its first step in the second functional, once it is predicted to gain under 4 meV more in the first or 8 meV in the second, and that gain is counted. One that runs out of steps may have up to 50 meV left. The size correction (after Kumagai and Oba) uses a static permittivity of 7.7 to 8.6 by axis. Of two sites it is on the one that is lowest at a charge of −3, by 0.52 eV in PBEsol. Its other charges were started only there, and on another site its levels may differ.", "VASP then ran HSE06 on seven of the defect's structures and on the perfect cell, with the atoms held. Those are the states that were stable in r²SCAN or might become so, and the hybrid hasn't tested any other charge. The valence-band top is the perfect cell's highest level, moved by r²SCAN's step from its k-point to the true top, and the gap of 7.4 eV is HSE06's by our DFT code. The 4f electrons of Nd are held in the core, so any band edge, level or trapping that they would bring is left out.", "As the Fermi level rises through the gap, the defect's charge goes from +3 to +2, then +1, then −1, then −2, then −3. (+3/+2) lies 0.14 eV above the valence-band top and 7.24 eV below the conduction-band bottom. (+2/+1) lies 0.38 eV above the valence-band top and 7.00 eV below the conduction-band bottom. (+1/−1) lies 1.84 eV above the valence-band top and 5.54 eV below the conduction-band bottom. It takes more than one electron at once (negative U), and there the charge 0 lies 0.19 eV higher. (−1/−2) lies 2.29 eV above the valence-band top and 5.09 eV below the conduction-band bottom. (−2/−3) lies 2.50 eV above the valence-band top and 4.88 eV below the conduction-band bottom.", "Counting from the valence-band top, the study from r²SCAN's energies, in the same gap, has (+3/+2) at 0.06 eV; (+2/+1) at 0.50 eV; (+1/−2) unsettled at 1.68 eV; (−2/−3) at 3.24 eV. That study's energy at a charge of −2 isn't plain r²SCAN's, whose self-interaction tends to spread a carrier. The trapped hole's energy is taken from its orbital, as calculated in the same structure without that carrier.", "At a charge of −3, one O atom nearby moves 1.0 Å, and then has 2 B at 1.52 Å, while 2 other O atoms move 0.5 to 0.7 Å. At a charge of −2, with one unpaired electron and 72% of the atoms' spin on one O, its 4 nearest O (at first 1.45 to 1.49 Å away) move by 0.1 to 0.7 Å outwards. At a charge of −1, one O atom nearby moves 1.7 Å, and then has 1 B at 1.42 Å and 1 O at 1.47 Å. At a charge of +1, one O atom nearby moves 1.7 Å, into the empty site, and then has 2 O at 1.43 to 1.51 Å, while 2 other O atoms move 0.9 to 1.0 Å. At a charge of +2, with one unpaired electron and 73% of the atoms' spin on one O, one O atom nearby moves 1.6 Å, into the empty site, and then has 2 O at 1.43 to 1.50 Å, while 2 other O atoms move 0.9 Å.", "At a charge of +3, HSE06 leaves a force of 1.2 eV/Å, net of any in the perfect cell, on an atom, so that state might gain up to some tenths of an eV by relaxing. With self-interaction taken out, the study in r²SCAN traps a hole 3.24 eV from the valence-band top, at a charge of −2. Methods can differ by half an eV or more on such a carrier, even on one structure.", "At a charge of +1 at least one starting structure didn't settle, or rearranged the whole cell, and is left out. At a charge of −1 or above, the vacancy's holes can bond the anions around it in many ways. So further starting structures brought those anions together, or moved one towards the empty site. The most promising new structures, if any, were also relaxed in r²SCAN, and count where it finds them clearly lower. A still lower one isn't ruled out. That near the valence-band top, and at so high a charge, (+3/+2) may not lie in the gap at all, given the error of the correction for the cell's size.", "The charge −2 is stable by only 0.10 eV, which is within this method's error, so it may not be stable at all. In the study in r²SCAN, the last hole at a charge of +3 and +2 is bound hardly more deeply, if at all, than one that traps itself in the perfect crystal, which gains 0.61 eV with its self-interaction avoided. So it may belong or pass to the host, and those charges may not be stable. HSE06 often makes so wide a gap too narrow, by a few tenths of an eV or, in the widest, by over 2 eV, so levels may lie further from one edge or both than is given, and one just inside the true gap may be missed.", "The remaining notes are on the crystal's structure and ground state.", "The crystal lies 11 meV per atom above another structure of this formula, one from the Materials Project in space group Pnma."]}, "run_times": {"this_property": ["Our DFT code, r²SCAN single point (20 atoms, 48 k-points): 6 s on 4 vCPUs (AMD EPYC).", "Our DFT code, HSE06 single point with band energies (20 atoms, 3×3×3 k-mesh, bands at 5 k-points): 58 s on 16 vCPUs (AMD EPYC).", "Our DFT code, r²SCAN single point with band energies (20 atoms, 100 k-points, bands at 4 k-points): 16 s on 4 vCPUs (AMD EPYC).", "Our DFT code, r²SCAN DFPT Γ-point phonons, permittivity and Born charges with their ground state (20 atoms, 48 k-points): 4.6 min on 16 vCPUs (AMD EPYC).", "pydefect, finite-size charge corrections, 70 runs: 2 to 7 s each on 4 vCPUs, summing to 3.4 min.", "Its runs, timed or not, include those on the perfect crystal, and the semilocal search for the defect's structures."]}}